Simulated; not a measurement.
{"formula": "MoCo2Zn", "space_group": "P4/mmm", "property": "relaxed structure and formation energy", "method": {"name": "r²SCAN", "program": "dft", "known_error": "On magnetic metals in our tests, it missed measured formation enthalpies by 0.08 eV per atom and volumes by 2% on average. Its competing phases and elements may have used any of our builds. Put on one zero, their energies agreed within 0.13 meV per atom in nine of ten, but about one magnetic run in fifty ended in another state."}, "notes": ["A learned potential took the relaxation's first steps, and DFT finished it. No distortion of lower symmetry was looked for, except any that an order of spins or orbitals brings, so the crystal may be unstable against one.", "The hull is built from a list of measured and predicted phases of these elements, in the same method. Most of those were relaxed by a learned potential and then loosely by DFT, which in a few left the potential's cell as it was.", "In our tests the cohesive energies of 22 transition metals missed by 0.4 eV per atom on average, and a compound carries its elements' errors in proportion.", "The states at the Fermi level are averaged over about 0.1 eV.", "The formation energy is relative to bcc Mo, ferromagnetic fcc Co (lower in r²SCAN than its usual form) and hcp Zn.", "Our list of phases has no other structure of this formula, so none was compared.", "r²SCAN puts the magnetic metals Cr, Fe and Co too low in energy beside many of their compounds, so one that has been made can seem unstable, most of all where that element is among its competing phases. In our tests, the formation energies of CoSb, Co₂P, Zr₂Co, HfCo₂, FeGe, FeSi and Cr₃Si lay about 0.1 to 0.2 eV per atom above measured ones, but those of Pt's alloys with Cr or Fe (CrPt₃, FePt, FePt₃ and Fe₃Pt) lay about as far below.", "r²SCAN can give a metal moments that are too large, or that the real one lacks, and can choose the wrong order."], "structure": {"cell": {"a": 2.769, "c": 6.578}, "sites": [["Mo", "1a", 0, 0, 0], ["Co", "2h", 0.5, 0.5, 0.2561], ["Zn", "1b", 0, 0, 0.5]], "relaxed_in": "r²SCAN", "before_relaxation": {"source": "a calculated one from the Alexandria database", "space_group": "P4/mmm", "cell": {"a": 2.713, "c": 6.776}, "sites": [["Mo", "1a", 0, 0, 0], ["Co", "2h", 0.5, 0.5, 0.2564], ["Zn", "1b", 0, 0, 0.5]]}}, "values": {"formation_energy_eV_per_atom": 0.043, "energy_above_hull_meV_per_atom": 72, "cohesive_energy_eV_per_atom": 4.1, "band_gap_eV": 0.0, "states_at_fermi_level_per_eV_per_atom": 0.47, "unenhanced_sommerfeld_coefficient_mJ_per_K2_per_mol_of_atoms": 1.11, "density_g_per_cm3": 9.19, "volume_Å3_per_atom": 12.61, "magnetic_order": "antiferromagnetic", "kind_of_order_is_decided_in_this_method": true, "net_moment_μB_per_formula_unit": 0.0, "dimensions_of_bonding": 3, "is_polar": false, "nearest_neighbours_Å": {"Co–Zn": 2.53, "Mo–Co": 2.58}, "neighbours": {"Mo": "8 Co at 2.58 Å and 4 Mo at 2.77 Å [cuboctahedron]", "Co": "4 Zn at 2.53 Å, 4 Mo at 2.58 Å and 4 Co at 2.77 Å [cuboctahedron]", "Zn": "8 Co at 2.53 Å and 4 Zn at 2.77 Å [cuboctahedron]"}, "shortest_distances_of_other_pairs_Å": {"Mo–Zn": 3.29}, "lowest_mixture_of_other_formulas": [{"formula": "Co2Zn3", "space_group": "P4_132", "share_of_atoms": 0.417, "formation_energy_eV_per_atom": -0.069, "structure_is_from": "our own calculations"}, {"formula": "Co", "share_of_atoms": 0.333}, {"formula": "Mo", "share_of_atoms": 0.25}], "energy_above_that_mixture_meV_per_atom": 72}, "run_times": {"relaxation_and_ground_state": ["The learned potential PET-OMat, first guess at the structure, which DFT may not use (4 atoms): 11 s on 4 vCPUs (Intel Xeon).", "r²SCAN single point, 27 runs: from 7 s (4 atoms, 1,000 k-points, light settings) to 30 s (8 atoms, 500 k-points, spin-polarised, light settings) on 4 vCPUs, summing to 7.3 min.", "r²SCAN single point, 4 runs (8 atoms, spin-polarised): from 12 s (864 k-points) to 20 s (2,352 k-points) on 16 vCPUs (AMD EPYC), summing to 67 s.", "r²SCAN relaxation, 4 runs (4 atoms, spin-polarised): from 13 s (810 k-points, 2 steps) to 39 s (768 k-points, 6 steps) on 4 vCPUs, summing to 1.8 min.", "r²SCAN relaxation, 10 runs: from 9 s (8 atoms, 400 k-points, spin-polarised, 2 steps) to 35 s (8 atoms, 2,352 k-points, spin-polarised, 5 steps) on 16 vCPUs (AMD EPYC), summing to 2.7 min.", "r²SCAN single point with band energies (8 atoms, 2,352 k-points, bands at 210 k-points, spin-polarised): 28 s on 16 vCPUs (AMD EPYC).", "Together these used 1.8 vCPU-hours."]}}